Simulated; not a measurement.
{"formula": "Y5CuZn4", "space_group": "P4/mmm", "property": "Bader charges", "method": {"name": "r²SCAN, with Bader's analysis of the density", "program": "our DFT code", "known_error": "In our tests on over 100 crystals, our DFT code's and VASP's mean charges of an element differed by 0.01 e in the median, and by about 0.3 e at most, in perchlorates, where our DFT code's match a calculation with all the electrons."}, "notes": ["A Bader charge is not an oxidation state: in a salt it's usually smaller, and in an alloy it also counts how the atoms share the space.", "Our own script averages the atoms' charges, and gives any maximum of the density on a bond between two like atoms of a non-metal or metalloid to those atoms.", "Electrons between the atoms, as in an electride, count as an atom's unless the density has a maximum there."], "structure": {"cell": {"a": 3.541, "c": 17.762}, "sites": [["Y", "1a", 0, 0, 0], ["Y", "2g", 0, 0, 0.202], ["Y", "2g", 0, 0, 0.4043], ["Cu", "1d", 0.5, 0.5, 0.5], ["Zn", "2h", 0.5, 0.5, 0.1012], ["Zn", "2h", 0.5, 0.5, 0.3019]], "relaxed_in": "r²SCAN", "starting_structure": "a calculated one from the Alexandria database"}, "values": {"mean_charges_e": {"Y": 1.49, "Cu": -1.59, "Zn": -1.47}, "mean_basin_volumes_Å3": {"Y": 17.4, "Cu": 26.2, "Zn": 27.4}}, "ground_state": {"method": "r²SCAN", "program": "our DFT code", "energy_above_hull_meV_per_atom": 6, "magnetic_order": "none"}, "run_times": {"this_property": ["Our DFT code, r²SCAN single point with Bader charges (10 atoms, 392 k-points): 44 s on 4 vCPUs (AMD EPYC)."]}}